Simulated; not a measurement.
{"formula": "MgCoF5", "space_group": "Immm", "property": "electric field gradients and quadrupole couplings", "method": {"name": "r²SCAN+U (U = 2.3 eV on Co)", "program": "our DFT code", "known_error": "In our tests on 74 crystals, none a known magnet or with a U, 83 quadrupole couplings lay typically 10% from the measured ones, but small ones can be far off, and in four salts with nearly degenerate d orbitals Fe's Mössbauer splittings were mostly 1.6 to 3 times too large."}, "notes": ["The gradients are for atoms at rest. Vzz is the tensor's principal value of largest size. A coupling is the size of eQVzz/h, for the isotope's tabulated quadrupole moment Q (Stone, IAEA, INDC(NDS)-0833, 2021). A site's number counts its element's sites in the structure's order.", "The gradients are those of the magnetic state, whose order, uneven filling of the orbitals or slight distortion can give a site a gradient or an asymmetry that the structure's symmetry forbids. Where it makes a site's atoms differ, the largest is given. An NQR line leaves out the hyperfine field of that order, which would split it.", "The remaining notes are on the crystal's structure and ground state.", "In our tests on five chlorides and bromides, the gap in r²SCAN with a U was up to 1.5 eV too narrow. We have tested no fluoride, whose gap may be several eV too narrow.", "r²SCAN+U can choose the wrong magnetic order, or give one to a crystal that really has none."], "caution": "The crystal's structure or ground state is in some doubt; see the notes after the results.", "values": {"sites": {"Mg": {"Vzz_1e21_V_per_m2": -3.02, "asymmetry": 0.72, "isotope": "25Mg", "quadrupole_coupling_size_MHz": 14.5, "highest_NQR_line_MHz": 4.02}, "Co": {"Vzz_1e21_V_per_m2": 22.7, "asymmetry": 0.14, "Vzz_axis": "along c (towards a neighbouring F)", "isotope": "59Co", "quadrupole_coupling_size_MHz": 231, "highest_NQR_line_MHz": 49.4}, "F1": {"Vzz_1e21_V_per_m2": 13.3, "asymmetry": 0.18}, "F2": {"Vzz_1e21_V_per_m2": -6.49, "asymmetry": 0.74}, "F3": {"Vzz_1e21_V_per_m2": 10.8, "asymmetry": 0.1}}}, "structure": {"cell": {"a": 3.701, "b": 6.299, "c": 7.527}, "sites": [["Mg", "2a", 0, 0, 0], ["Co", "2c", 0.5, 0.5, 0], ["F", "2d", 0.5, 0, 0.5], ["F", "4h", 0, 0.3092, 0.5], ["F", "4i", 0, 0, 0.2528]], "relaxed_in": "r²SCAN+U (U = 2.3 eV on Co)", "starting_structure": "a calculated one from the Alexandria database"}, "ground_state": {"method": "r²SCAN+U", "program": "our DFT code", "energy_above_hull_meV_per_atom": 87, "magnetic_order": "antiferromagnetic"}, "repeats": [{"of": "a calculation of field gradients", "report": ["Electric field gradients at Co, by VASP in r²SCAN+U, for the crystal at rest. Vzz is the tensor's principal value of largest size, in 10²¹ V/m², and η its asymmetry. C_Q is the size of eQVzz/h, for ⁵⁹Co, which has spin 7/2 and Q = +420 mb. Every atom is held where it was in our DFT code's calculation of the field gradients.", "Co: Vzz = +21.7 along c (towards a neighbouring F) and η = 0.13, so ⁵⁹Co has C_Q = 220 MHz and its highest NQR line at 47.1 MHz.", "Vzz at other sites: Mg −3.34, F1 +13.2, F2 −6.48, F3 +10.7.", "VASP can't search for the lowest filling of the d orbitals, so it was started from the one that our DFT code found, and kept that.", "In our tests in r²SCAN, gradients of over 10²¹ V/m² differed between the two codes by 2.5% in the median, and by 14% or more at one site in ten.", "The number of sites follows from the structure, which the repeat holds, so it isn't checked."], "run_times": {"this_calculation": ["Our DFT code, r²SCAN+U single point, 3 runs (14 atoms, spin-polarised): from 11 s (32 k-points, light settings) to 23 s (63 k-points) on 4 vCPUs (Intel Xeon), summing to 48 s.", "Our DFT code, r²SCAN+U single point (14 atoms, 243 k-points, spin-polarised): 10 s on 16 vCPUs (Intel Xeon).", "Our DFT code, r²SCAN+U search for the lowest filling of the orbitals, 2 runs (14 atoms, 18 k-points, spin-polarised, light settings): 9 to 43 s each on 4 vCPUs (Intel Xeon)."]}}], "notes_on_the_results": {"notes": ["By Löwdin's projections, Co's d orbitals hold 6.68 electrons, and dxy + dx²−y² − (dxz + dyz)/2 − dz² is +0.80, with z along the axis of Vzz. These counts move charge from anions to cations, so they compare only between sites with like neighbours, and to about 0.03 electron. A positive imbalance makes Vzz more positive, but uneven p orbitals, which aren't counted, often outweigh it.", "The remaining notes are on the crystal's structure and ground state.", "Another structure of this formula, one built by analogy with a form of ZnCoF₅, in space group P-1, lies 52 meV per atom below the crystal.", "The electrons with a U may settle in several states, and this is the lowest that a search found in this cell."]}, "run_times": {"this_property": ["Our DFT code, r²SCAN+U single point with electric field gradients (14 atoms, 243 k-points, spin-polarised): 18 s on 16 vCPUs (Intel Xeon).", "Our DFT code, r²SCAN+U single point (14 atoms, 243 k-points, spin-polarised): 12 s on 16 vCPUs (Intel Xeon).", "Together these used 8.0 vCPU-minutes."]}}